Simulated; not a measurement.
{"formula": "Cs2Pb(OH)6", "space_group": "R-3", "property": "effective masses", "method": {"name": "r²SCAN without spin–orbit coupling or phonons, as the bare bands' conductivity masses, averaged over each edge's carriers at 300 K", "program": "The DFT code and BoltzTraP2 26.3.1", "known_error": "We have no test on bands as narrow as its holes', whose masses depend strongly on the functional, and whose real carriers often hop as small polarons, while in our tests the electrons' masses of 12 semiconductors were 8% off HSE06's."}, "notes": ["A carrier's mass is the harmonic mean over directions.", "The distance to the next band is the least at one k-point, among the states within 0.1 eV of the edge.", "Coordinates of k are in the reciprocal axes of the conventional cell.", "The remaining notes are on the crystal's structure and ground state.", "The gap in r²SCAN is typically 20 to 30% too narrow, by our tests."], "structure": {"cell": {"a": 7.23, "c": 13.25}, "sites": [["Cs", "6c", 0, 0, 0.2978], ["Pb", "3a", 0, 0, 0], ["O", "18f", 0.0556, 0.4731, 0.7634], ["H", "18f", 0.0251, 0.5717, 0.7998]], "relaxed_in": "r²SCAN", "starting_structure": "a calculated one, made by putting other elements into a structure from the Materials Project or the Crystallography Open Database and relaxing it with the learned potential PET-OMat"}, "values": {"electron_mass_mₑ": 0.58, "electron_masses_by_direction_mₑ": {"in the ab plane": 0.62, "along c": 0.51}, "electron_density_of_states_mass_mₑ": 0.57, "effective_density_of_conduction_states_at_300_K_per_cm3": 1.1e+19, "conduction_bottom_at": "Γ", "distance_to_the_next_conduction_band_eV": 3.89, "hole_mass_mₑ": 6.3, "hole_masses_by_direction_mₑ": {"in the ab plane": 8.5, "along c": 4.2}, "hole_density_of_states_mass_mₑ": 12, "effective_density_of_valence_states_at_300_K_per_cm3": 1.1e+21, "valence_top_at": "zone-boundary point k = (0.5, 0, 0.5)", "distance_to_the_next_valence_band_eV": 0.0}, "ground_state": {"method": "r²SCAN", "program": "dft", "energy_above_hull_meV_per_atom": 0, "magnetic_order": "none"}, "run_times": {"this_property": ["r²SCAN single point with band energies (15 atoms, 50 k-points, bands at 60 k-points): 12 s on 4 vCPUs (Intel Xeon).", "r²SCAN single point with band energies, 4 runs (15 atoms, 50 k-points): from 7 s to 12 s (both of those: bands at 320 k-points) on 16 vCPUs, summing to 38 s.", "BoltzTraP2, band interpolation and Boltzmann transport (15 atoms, 9 bands, 405 irreducible k-points): 18 s on 4 vCPUs (AMD EPYC).", "Together these used 12 vCPU-minutes."]}}